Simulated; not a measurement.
{"material": "amorphous In₅₃Ga₃₇Si₁₀ oxide", "family": "amorphous oxide semiconductors", "design": {"base": "In", "second": "Ga", "second_percent": 37, "third": "Si", "third_percent": 10, "fourth": null, "fourth_percent": 0}, "nominal_atomic_percent": {"Ga": 14.51, "In": 20.78, "O": 60.78, "Si": 3.92}, "method": "The learned potential PET-MAD-S 1.6 cooled 6 melts of about 101 atoms (starting temperature 3400 to 3900 K) at 76 to 86 K/ps, with its pressure corrected to DFT's, to 45% of their starting temperature, and then to 300 K in a few ps. r²SCAN+rVV10 then relaxed each glass's atoms and volume at 0 K. Springs kept the hot anions from pairing. So fast a quench leaves more disorder than a real glass has, and the composition may really crystallise or unmix. VASP then calculated the cells in r²SCAN+rVV10 at one k-point, without spin. A cell counts as relaxed if no force is over 0.15 eV/Å. A learned potential proposes how the ions follow a strain or a field, and directions in which it slides are pinned. That can leave one cell's modulus a fifth too high. The moduli are Voigt's averages, an upper bound. Neighbours are counted within 1.32 times the cation's usual distance to its three nearest anions, and their means are over the cations. The mean bond length averages each kind of bond's median. The formation energy is from the elements' crystals and molecules, whose runs had their own cutoff and k-meshes, with no correction. The electrons' responses are plain r²SCAN's. ε∞ is from our DFT code, by perturbation theory on a 3×3×3 mesh, with the cells as VASP had relaxed them. The ions' part of κ is VASP's, with Born charges from a finite field at one k-point. The spectrum is VASP's, of independent electrons on a 3×3×3 mesh, with the empty bands raised by HSE06's shift. Tauc's line is fitted where α is 30,000 to 200,000 per cm, and no gap is given where it ends well below the cells' lowest transitions. The index is at 633 nm, from our DFT code's ε∞, with that spectrum's dispersion.", "check_against_measurements": {"summary": "Against measurements on dense films and bulk glasses of oxides and oxynitrides, this method's mean error, and its root-mean-square error in a change, were: density 1% low and 5% (45 cases); Young's modulus 18% low and 21% (29 cases); index 1% high and 3% (34 cases); dielectric constant κ 3% low and 37% (76 cases); Tauc gap 13% low and 23% (31 cases, and 1 with no value). Over amorphous materials of all sorts, they were 1% high and 2% for 50 bond lengths, and 1% high and 13% for 53 coordination numbers. No formation energy or thermal conductivity was compared. Those cases had ε∞ from VASP's finite field at one k-point, so the index and κ with our DFT code's ε∞ haven't been compared with measurements.", "properties": {"density": {"bar": "met", "least_change_taken_as_resolved": "12%"}, "Young's modulus": {"bar": "missed, with an error in a change of 21% (23% among films), against a bar of 11% and 64% for predicting no change", "least_change_taken_as_resolved": "26%"}, "refractive index": {"bar": "missed, with an error in a change of 4.1% among films, against a bar of 3.5% and 19% for predicting no change", "least_change_taken_as_resolved": "7%"}, "dielectric constant κ": {"bar": "missed, with an error in a change of 37% (45% among films), against a bar of 15% and 90% for predicting no change", "least_change_taken_as_resolved": "57%"}, "mean bond length": {"bar": "missed, with an error in a change of 2.7% among films, against a bar of 2% and 22% for predicting no change", "least_change_taken_as_resolved": "4%"}, "mean coordination number": {"bar": "missed, with an error in a change of 13% (15% among films), against a bar of 10% and 69% for predicting no change", "least_change_taken_as_resolved": "17%"}}}, "density_g_per_cm3": {"mean": 5.885, "standard_error": 0.032, "cells": 6}, "youngs_modulus_gpa": {"mean": 101.778, "standard_error": 3.958, "cells": 6}, "refractive_index": {"mean": 2.016, "standard_error": 0.006, "cells": 4}, "static_dielectric_constant": {"mean": 13.628, "standard_error": 0.471, "cells": 4}, "mean_coordination": {"mean": 5.113, "standard_error": 0.022, "cells": 6}, "mean_bond_length_angstrom": {"mean": 2.031, "standard_error": 0.003, "cells": 6}, "formation_energy_ev_per_atom": {"mean": -1.996, "standard_error": 0.004, "cells": 6}, "reuss_lower_bound_on_youngs_modulus_gpa": 91.895, "neighbours": {"Ga": {"O": {"number": 4.625, "median_distance_angstrom": 1.896}}, "In": {"O": {"number": 5.659, "median_distance_angstrom": 2.162}}, "O": {"Ga": {"number": 1.103, "median_distance_angstrom": 1.896}, "In": {"number": 1.932, "median_distance_angstrom": 2.162}, "Si": {"number": 0.263, "median_distance_angstrom": 1.637}}, "Si": {"O": {"number": 4.042, "median_distance_angstrom": 1.637}}}, "notes_on_the_results": {"remarks": ["HSE06's highest filled and lowest empty levels at Γ, which may be a defect's, lie 2.82, 2.60, 2.88, 2.75 eV apart in the cells. It puts the six levels on each side of the gap 1.13 eV further apart, on average, than r²SCAN does.", "No Tauc gap is given, since the fitted line ends below the cells' lowest transitions.", "The cells' own indices are 2.011, 2.024, 2.002, 2.026, and those cells' mean density is 5.880 g/cm³."]}, "run_times": ["r²SCAN response to a field in our DFT code, 4 runs (97 to 102 atoms): 28 to 30 s each on one H100."]}